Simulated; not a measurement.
{"formula": "Li3Y2ScS6", "space_group": "C2/m", "property": "effective masses", "method": {"name": "r²SCAN without spin–orbit coupling or phonons, as the bare bands' conductivity masses, averaged over each edge's carriers at 300 K", "program": "The DFT code and BoltzTraP2 26.3.1", "known_error": "In our tests against HSE06 with spin–orbit coupling, r²SCAN's mean masses were 8% off for the electrons of 12 semiconductors and 13% off for the holes of nine, which were mostly too light."}, "notes": ["A carrier's mass is the harmonic mean over directions.", "The distance to the next band is the least at one k-point, among the states within 0.1 eV of the edge.", "Coordinates of k are in the reciprocal axes of the conventional cell.", "The remaining notes are on the crystal's structure and ground state.", "The gap in r²SCAN is typically 20 to 30% too narrow, by our tests."], "values": {"electron_mass_mₑ": 0.57, "electron_masses_by_direction_mₑ": {"along b": 0.5, "at 4° from the normal to the bc plane": 0.55, "at 4° from c": 0.69}, "electron_density_of_states_mass_mₑ": 1.2, "effective_density_of_conduction_states_at_300_K_per_cm3": 3.3e+19, "conduction_bottom_at": "zone-boundary point k = (0, 1, 0)", "distance_to_the_next_conduction_band_eV": 0.43, "hole_mass_mₑ": 0.96, "hole_masses_by_direction_mₑ": {"normal to the ab plane": 0.46, "along b": 2.1, "along a": 2.1}, "hole_density_of_states_mass_mₑ": 2.8, "effective_density_of_valence_states_at_300_K_per_cm3": 1.2e+20, "valence_top_at": "near k = (0.13, 0.09, −0.04)", "distance_to_the_next_valence_band_eV": 0.01}, "structure": {"cell": {"a": 6.65, "b": 11.531, "c": 6.524, "beta": 109.69}, "sites": [["Li", "2a", 0, 0, 0], ["Li", "4g", 0, 0.3405, 0], ["Y", "4h", 0, 0.1672, 0.5], ["Sc", "2d", 0, 0.5, 0.5], ["S", "4i", 0.2602, 0, 0.7444], ["S", "8j", 0.2418, 0.3399, 0.7467]], "relaxed_in": "r²SCAN", "starting_structure": "a calculated one from the Alexandria database"}, "ground_state": {"method": "r²SCAN", "program": "dft", "energy_above_hull_meV_per_atom": 7, "magnetic_order": "none"}, "run_times": {"this_property": ["r²SCAN single point with band energies, 5 runs (12 atoms, 36 k-points): from 6 s (bands at 78 k-points) to 13 s (bands at 259 k-points) on 16 vCPUs (AMD EPYC), summing to 46 s.", "r²SCAN single point with band energies (12 atoms, 36 k-points, bands at 1 k-point): 6 s on 4 vCPUs (AMD EPYC).", "BoltzTraP2, band interpolation and Boltzmann transport (12 atoms, 5 bands, 576 irreducible k-points): 6 s on 4 vCPUs (Intel Xeon).", "Together these used 13 vCPU-minutes."]}}